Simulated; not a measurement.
{"formula": "SrEu2V2O8", "space_group": "R-3m", "property": "effective masses", "method": {"name": "r²SCAN without spin–orbit coupling or phonons, as the bare bands' conductivity masses, averaged over each edge's carriers at 300 K", "program": "The DFT code and BoltzTraP2 26.3.1", "known_error": "We have no test on magnets or on bands as narrow as its holes', whose masses depend strongly on the functional, and whose real carriers often hop as small polarons."}, "notes": ["A carrier's mass is the harmonic mean over directions.", "The distance to the next band is the least at one k-point, among the states within 0.1 eV of the edge.", "A density-of-states mass is that of one band with both spins which would hold as many carriers.", "Spin–orbit coupling on its heavy atoms can change the masses markedly.", "The moments are held in their order, which a real crystal may have lost at 300 K. Another order, even of nearly the same energy, can halve or double a heavy mass.", "Values are capped at 50 mₑ. A heavier mass is only rough, and the interpolation's noise can make it far too light.", "r²SCAN puts europium's filled 4f states too high, so the holes here may be theirs where a real crystal's aren't.", "Coordinates of k are in the reciprocal axes of the conventional cell.", "The remaining notes are on the crystal's structure and ground state.", "r²SCAN can make the volume of a compound of divalent Eu 5% too small.", "r²SCAN puts europium's filled 4f states too high, so the real gap may be much wider than r²SCAN's.", "r²SCAN can choose the wrong magnetic order, or give one to a crystal that really has none."], "caution": "Some of these results are doubtful; see the notes after them.", "values": {"electron_mass_mₑ": 2.4, "electron_masses_by_direction_mₑ": {"in the ab plane": 2.6, "along c": 2.0}, "electron_density_of_states_mass_mₑ": 3.0, "effective_density_of_conduction_states_at_300_K_per_cm3": 1.3e+20, "conduction_bottom_at": "zone-boundary point k = (0.5, 0, 0.5)", "distance_to_the_next_conduction_band_of_its_spin_eV": 0.23, "distance_to_the_conduction_bottom_of_the_other_spin_eV": 0.26, "hole_mass_mₑ": "over 50", "hole_masses_by_direction_mₑ": {"in the ab plane": "over 50", "along c": "over 50"}, "hole_density_of_states_mass_mₑ": 39, "effective_density_of_valence_states_at_300_K_per_cm3": 6.1e+21, "valence_top_at": "near k = (0, 0.29, 1.44)", "distance_to_the_next_valence_band_of_its_spin_eV": 0.0, "distance_to_the_valence_top_of_the_other_spin_eV": "over 3"}, "structure": {"cell": {"a": 5.578, "c": 19.855}, "sites": [["Sr", "3a", 0, 0, 0], ["Eu", "6c", 0, 0, 0.2011], ["V", "6c", 0, 0, 0.4064], ["O", "6c", 0, 0, 0.3206], ["O", "18h", 0.166, 0.834, 0.1028]], "relaxed_in": "r²SCAN", "starting_structure": "a calculated one from the Open Quantum Materials Database"}, "ground_state": {"method": "r²SCAN", "program": "dft", "energy_above_hull_meV_per_atom": 12, "magnetic_order": "ferromagnetic"}, "notes_on_the_results": {"notes": ["Holes, whose edge lies at a point near k = (0, 0.29, 1.44): 160 mₑ in the ab plane and 54 along c, with a harmonic mean of 98. Their density-of-states mass, that of one band with both spins which would hold as many carriers as all their valleys do, is 39.0 mₑ. At the edge's own wavevector, the next band of its spin lies 0.03 eV lower. Among the states within 0.1 eV of the edge, that vertical distance falls to zero. The other spin's edge lies about 3.67 eV lower.", "HSE06 puts the valence top at zone-boundary point k = (0, 0, 1.5), so the holes' masses may differ from these.", "The gap of these bands, 0.34 eV, is well under HSE06's, 1.68, so their edges may be other states than the real ones, or have other shapes."]}, "run_times": {"this_property": ["r²SCAN single point with band energies, 4 runs (13 atoms, 242 k-points, spin-polarised): from 14 s (bands at 40 k-points) to 61 s (bands at 320 k-points) on 16 vCPUs (Intel Xeon), summing to 2.6 min.", "r²SCAN single point with band energies (13 atoms, 242 k-points, bands at 1 k-point, spin-polarised): 20 s on 4 vCPUs (Intel Xeon).", "BoltzTraP2, band interpolation and Boltzmann transport (13 atoms, 20 bands, 261 irreducible k-points): 15 s on 4 vCPUs (AMD EPYC).", "Together these used 44 vCPU-minutes."]}}